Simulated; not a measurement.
{"formula": "CaCuGa5", "space_group": "P4/mmm", "property": "optical response and colour of a metal", "method": {"name": "r²SCAN", "program": "dft", "known_error": "In our tests on 21 metals, its reflectance near 633 nm missed the measured one by 4 percentage points in the median, but by 19 to 28 in copper, TiN and AuAl₂, and in an earlier test by 38 in VN."}, "notes": ["The spectrum is that of independent particles, without local fields or spin–orbit coupling. The free electrons' damping isn't calculated, but taken as 0.1 eV. The transitions between bands are smeared by 0.1 eV, and their lifetimes, which would smooth peaks and dips, are left out.", "A reflectance is a flat surface's at normal incidence, and the colour is that of its mirror reflection in daylight. They and ε are means over polarisations. The film is free-standing and has that mean ε, and the sunlight is AM1.5G. The sphere is far smaller than the wavelength, and a value for a range is a mean over photon energy. The dip is the lowest clear local minimum from 390 to 750 nm, and its place is only rough.", "The lowest plasmon is taken as the first energy at which ε₁ rises through zero with an ε₂ under 2, or under 5 if that zero is sharp. The strongest peak of energy loss can lie far higher. Over 8 eV ε₁ often grazes zero, so the plasmon can be many eV wide, and another zero could have counted. Its energy hasn't been tested against measurement."], "values": {"unscreened_plasma_energy_of_free_electrons_eV": 6.91, "least_unscreened_plasma_energy_over_polarisations_eV": 5.79, "polarisation_of_plasmon_and_onset": "across c", "lowest_plasmon_eV": 13.69, "interband_onset_eV": null, "reflectance_percent": {"450 nm": 75, "550 nm": 76, "633 nm": 74, "650 nm": 73}, "permittivity_at_633_nm": {"ε1": -21, "ε2": 32}, "dip_in_reflectance": {"wavelength_nm": 700, "reflectance_percent": 71}, "interband_ε2": {"0.5 eV": 76, "0.75 eV": 51, "1 eV": 43, "1.25 eV": 41, "1.5 eV": 36, "2 eV": 30, "3 eV": 11, "5 eV": 5.1}, "plasmonic_quality_−ε1/ε2_at_633_nm": 0.66, "colour_CIELAB": {"L*": 90, "a*": -1, "b*": 1, "C*": 2}, "sunlight_absorbed_by_an_opaque_piece_percent": 23, "daylight_through_a_10_nm_film_percent": 14, "width_of_hyperbolic_range_eV": 0.0, "absorption_of_a_small_sphere_in_water_um2_per_um3": {"400 to 700 nm": 9.6, "700 to 1350 nm": 2.9}, "mean_interband_ε2_from_800_to_2500_nm": 47}, "structure": {"cell": {"a": 4.323, "c": 6.744}, "sites": [["Ca", "1a", 0, 0, 0], ["Cu", "1b", 0, 0, 0.5], ["Ga", "1c", 0.5, 0.5, 0], ["Ga", "4i", 0, 0.5, 0.3022]], "relaxed_in": "r²SCAN", "starting_structure": "a calculated one from the Alexandria database"}, "ground_state": {"method": "r²SCAN", "program": "dft", "energy_above_hull_meV_per_atom": 121, "magnetic_order": "none"}, "notes_on_the_results": {"notes": ["The free electrons' plasma energy is 6.91 eV (7.4 across c and 5.8 along c). The plasmon is given for light polarised across c, where the crystal conducts best. With the transitions between bands, the lowest plasmon lies at 13.69 eV, where that polarisation's ε₁ rises through zero and ε₂, with the free electrons' part, is 0.27.", "For light polarised across c, the ε₂ of the transitions between bands is already over 1 at 0.3 eV, the lowest energy that is looked at, so no onset is given. A clear window, in which it stays under 1 just above the plasmon, is looked for only where the plasmon lies under 5 eV.", "The absorption of a small sphere of it in water has no strong, clear peak between 0.5 and 5 eV, but rises to 99 μm² per μm³ by 5 eV. The sphere's plasmon needs ε₁ near −3.5 and a small ε₂."]}, "run_times": {"this_property": ["r²SCAN single point with independent-particle optics (7 atoms, 490 k-points, 245-point k-mesh for the optics, 92 bands, k·p interpolation between the k-points): 46 s on 4 vCPUs (Intel Xeon)."]}}